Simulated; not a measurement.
{"formula": "SrFeO3", "space_group": "C222_1", "property": "magnetic ordering temperature, exchange couplings and magnons", "method": {"name": "r²SCAN+U (U = 2.5 eV on Fe) fit to collinear orders' energies, with a classical Monte Carlo", "program": "The DFT code and UppASD 6.0.2", "known_error": "On oxides and fluorides with a U it was mostly too low, and came within a quarter of the measured ordering temperature for 7 of 9 in our first test but only 1 of 11 in a second, where it gave 0.1 to 2 times the measured one, and it was far too high for a ferromagnetic iodide."}, "notes": ["The couplings are from the energies of collinear orders, with the relaxed crystal held. 20 runs were made, in cells of up to 40 atoms. The k-meshes have 45 to 96 points.", "The magnons are from linear spin-wave theory without anisotropy.", "The Curie–Weiss temperature is much rougher than an ordering temperature, and can have the wrong sign where couplings compete.", "A coupling's neighbours are the number of such pairs that an atom of its first site has, on average.", "With the same couplings, quantum spins S would have mean-field and Curie–Weiss temperatures (S + 1)/S times as large as these classical ones.", "With a U the couplings and magnons may still be too strong. Classical spins order too low, which can hide that in the temperature.", "The remaining notes are on the crystal's structure and ground state.", "In our tests on oxides, the gap in r²SCAN with a U missed measured ones by 0.5 eV on average, and was about as often too wide as too narrow.", "r²SCAN+U can choose the wrong magnetic order, or give one to a crystal that really has none."], "caution": "Some of these results are doubtful; see the notes after them.", "structure": {"cell": {"a": 5.483, "b": 9.486, "c": 9.289}, "sites": [["Sr", "4a", 0.0202, 0, 0], ["Sr", "4b", 0, 0.3346, 0.25], ["Fe", "8c", 0.0145, 0.3344, 0.8877], ["O", "4a", 0.5465, 0, 0], ["O", "4b", 0, 0.8182, 0.25], ["O", "8c", 0.2235, 0.247, 0.4798], ["O", "8c", 0.2315, 0.4134, 0.7222]], "relaxed_in": "r²SCAN+U (U = 2.5 eV on Fe)", "starting_structure": "a guess, made by putting other elements into another crystal's structure, and relaxing or resizing it with learned potentials"}, "values": {"neel_temperature_K": 253, "mean_field_temperature_K": 472, "curie_weiss_temperature_K": 288, "model_keeps_the_order": true, "magnon_bandwidth_meV": 108, "fastest_magnon_speed_km_per_s": 8.6, "slowest_magnon_speed_km_per_s": 5.1, "mean_spins_with_what_they_induce_μB": {"Fe": 4.0}, "chief_couplings": [{"pair": "Fe–Fe", "distance_Å": 2.56, "neighbours": 1, "spins": "opposed", "J_meV": -35.3}, {"pair": "Fe–Fe", "distance_Å": 3.77, "neighbours": 1, "spins": "parallel", "J_meV": 15.6}, {"pair": "Fe–Fe", "distance_Å": 3.8, "neighbours": 2, "spins": "parallel", "J_meV": 41.3}, {"pair": "Fe–Fe", "distance_Å": 5.71, "neighbours": 2, "spins": "opposed", "J_meV": 3.6}, {"pair": "Fe–Fe", "distance_Å": 5.98, "neighbours": 2, "spins": "opposed", "J_meV": 2.2}]}, "measured": ["Measured on SrFeO3 (Pm-3m): Néel temperature 134 K (helical order).", "Measured on SrFeO3 (cubic perovskite, Pm-3m): Néel temperature 134 K (helical spin structure)."], "ground_state": {"method": "r²SCAN+U", "program": "dft", "energy_above_hull_meV_per_atom": 47, "magnetic_order": "antiferromagnetic"}, "notes_on_the_results": {"notes": ["They are fitted to E = −Σ J e·e over pairs of unit vectors, so a positive J favours parallel spins. There are 13 couplings, out to 6.7 Å, which take in those of longer bonds. Of the couplings, 8 are too small to tell from none, and taken as none. The fit has no separate term for 3 bonds within that reach, the shortest at 6.12 Å, so their couplings are either missing or taken in by others. The fit misses the energies by 1.6 meV per spin, where those energies span 130 meV per spin. With only 7 of the couplings it misses by 3.5, so the others may be standing in for something else, and the results are rough.", "All of one atom's couplings add up to: Fe +122 meV. In such a sum each counts as positive where it favours this order. In the model, parallel spins lie 24 meV per spin above this order, with the structure held.", "In the model this order is stable against every small turn, so no spiral, canting or other order lies lower.", "The remaining notes are on the crystal's structure and ground state.", "The crystal lies 47 meV per atom above another structure of this formula, one from the Materials Project in space group Pm-3m."]}, "run_times": {"this_property": ["r²SCAN+U single point, 20 runs (spin-polarised): from 14 s (20 atoms, 96 k-points) to 93 s (40 atoms, 54 k-points) on 16 vCPUs, summing to 14 min.", "UppASD, classical Heisenberg Monte Carlo temperature scan with the model's ground state and spin waves (4 spins and 16 couplings per cell, supercells of some thousands of spins): 20 s on 16 vCPUs (AMD EPYC).", "Together these used 3.9 vCPU-hours."]}}